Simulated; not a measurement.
{"formula": "W3MoTe4Se4", "space_group": "P3m1", "property": "band gap", "method": {"name": "HSE06, without phonons or spin–orbit coupling, but for the values that name the coupling", "program": "dft", "known_error": "In our tests on 27 semiconductors to which it gave under 1 eV, HSE06 missed the measured gap by 0.2 eV on average."}, "notes": ["The change that spin–orbit coupling makes to the gap is from HSE06 made self-consistent with it.", "The gap with the coupling is the one to compare with measurement.", "In our tests on 16 gaps under 4 eV, HSE06 with the coupling was 0.2 eV narrower than measured on average, and it can be 1 eV narrower in an ionic crystal.", "The remaining notes are on the crystal's structure and ground state.", "The ground state's two gaps alone don't show whether spin–orbit coupling has inverted the bands."], "caution": "Some of these results are doubtful; see the notes after them.", "structure": {"cell": {"a": 3.415, "c": 27.37}, "sites": [["W", "1a", 0, 0, 0], ["W", "1a", 0, 0, 0.4854], ["W", "1b", "1/3", "2/3", 0.7357], ["Mo", "1b", "1/3", "2/3", 0.2493], ["Te", "1a", 0, 0, 0.6681], ["Te", "1a", 0, 0, 0.8033], ["Te", "1b", "1/3", "2/3", 0.0676], ["Te", "1b", "1/3", "2/3", 0.9324], ["Se", "1a", 0, 0, 0.19], ["Se", "1a", 0, 0, 0.3086], ["Se", "1b", "1/3", "2/3", 0.426], ["Se", "1b", "1/3", "2/3", 0.5449]], "relaxed_in": "r²SCAN+rVV10", "starting_structure": "a calculated one from the Alexandria database"}, "values": {"band_gap_eV": 0.58, "gap_type": "direct", "valence_top_at": "K", "conduction_bottom_at": "K", "least_direct_gap_eV": 0.58, "band_gap_with_spin_orbit_eV": 0.32, "least_direct_gap_with_spin_orbit_eV": 0.32}, "ground_state": {"method": "r²SCAN+rVV10", "program": "dft", "energy_above_hull_meV_per_atom": 61, "band_gap_eV": 0.35, "band_gap_with_spin_orbit_eV": 0.17, "magnetic_order": "none"}, "notes_on_the_results": {"notes": ["In so narrow a gap the coupling may have inverted the bands, which this calculation doesn't check."]}, "run_times": {"this_property": ["HSE06 single point with band energies, 2 runs (12 atoms): 59 s (64 k-points, bands at 5 k-points) and 61 s (49 k-points, bands at 6 k-points) on 16 vCPUs (Intel Xeon).", "HSE06 single point, 2 runs (12 atoms): 18 s (49 k-points) and 36 s (64 k-points) on 16 vCPUs.", "HSE06+SOC single point with band energies, 2 runs (12 atoms, 49 k-points): 4.2 min (bands at 1 k-point) and 9.1 min (bands at 4 k-points) on 32 vCPUs (Intel Xeon).", "Together these used 7.9 vCPU-hours."]}}